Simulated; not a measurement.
{"formula": "Ag2TeS", "space_group": "P1", "property": "relaxed structure and formation energy", "method": {"name": "r²SCAN+rVV10", "program": "dft"}, "notes": ["The values with spin–orbit coupling rest on a further run, with no atom moved. All the others leave it out.", "The hull is built from a list of measured and predicted phases of these elements, in the same method. Most of those were relaxed by a learned potential and then loosely by DFT, which in a few left the potential's cell as it was.", "In our tests the cohesive energies of 22 transition metals missed by 0.4 eV per atom on average, and a compound carries its elements' errors in proportion.", "A label such as Ag1 counts that element's sites, in the structure's order.", "The formation energy is relative to fcc Ag, trigonal Te and orthorhombic S₈.", "r²SCAN+rVV10 puts Cu's and Ag's filled d levels too high, so such a compound's gap is typically 0.6 to 1.1 eV too narrow, and can close."], "caution": "Some of these results are doubtful; see the notes after them.", "structure": {"cell": {"a": 6.109, "b": 5.988, "c": 6.145, "alpha": 77.91, "beta": 67.31, "gamma": 65.83}, "sites": [["Ag", "1a", 0, 0, 0], ["Ag", "1a", 0.0445, 0.5522, 0.5209], ["Ag", "1a", 0.1096, 0.4656, 0.0438], ["Ag", "1a", 0.5042, 0.296, 0.613], ["Te", "1a", 0.3062, 0.0902, 0.3846], ["Te", "1a", 0.4966, 0.6492, 0.8539], ["S", "1a", 0.7031, 0.4102, 0.1487], ["S", "1a", 0.9333, 0.9685, 0.6084]], "relaxed_in": "r²SCAN+rVV10", "before_relaxation": {"source": "a calculated one from the Alexandria database", "space_group": "P1", "cell": {"a": 6.04, "b": 6.044, "c": 6.738, "alpha": 78.11, "beta": 67.82, "gamma": 65.77}, "sites": [["Ag", "1a", 0, 0, 0], ["Ag", "1a", 0.0123, 0.5585, 0.5507], ["Ag", "1a", 0.0429, 0.4524, 0.1139], ["Ag", "1a", 0.4257, 0.2279, 0.7115], ["Te", "1a", 0.2577, 0.1017, 0.427], ["Te", "1a", 0.4543, 0.5992, 0.8918], ["S", "1a", 0.6511, 0.3757, 0.172], ["S", "1a", 0.9012, 0.958, 0.6569]]}}, "values": {"formation_energy_eV_per_atom": -0.015, "energy_above_hull_meV_per_atom": 68, "cohesive_energy_eV_per_atom": 3.0, "band_gap_eV": 0.6, "gap_is_direct": false, "least_direct_gap_eV": 0.73, "density_g_per_cm3": 6.6, "volume_Å3_per_atom": 23.61, "magnetic_order": "none", "formation_energy_with_spin_orbit_eV_per_atom": -0.012, "band_gap_with_spin_orbit_eV": 0.55, "least_direct_gap_with_spin_orbit_eV": 0.69, "dimensions_of_bonding": 3, "is_polar": true, "nearest_neighbours_Å": {"Ag–S": 2.42, "Te–S": 2.47}, "neighbours": {"Ag1": "2 S at 2.48 and 2.65 Å, 1 Te at 2.81 Å and 2 Ag at 2.96 and 3.21 Å [AgS₂Te, with angles of 91, 107 and 150°; 1 more Te at 3.55 Å]", "Ag2": "1 S at 2.42 Å, 2 Te at 2.69 and 3.06 Å and 2 Ag at 2.81 and 2.93 Å [AgSTe₂, flat, with angles of 81, 115 and 163°]", "Ag3": "1 S at 2.46 Å, 2 Te at 2.76 and 2.94 Å and 5 Ag at 2.84 to 3.30 Å", "Ag4": "2 S at 2.54 and 2.70 Å, 2 Te at 2.80 and 2.86 Å and 2 Ag at 2.81 and 2.84 Å [AgS₂Te₂, with angles of 75 to 156°]", "Te1": "1 S at 2.48 Å and 3 Ag (1 at 2.69, 1 at 2.86 and 1 at 2.94 Å)", "Te2": "1 S at 2.47 Å and 4 Ag at 2.76 to 3.06 Å", "S1 and S2": "3 Ag at 2.42 to 2.70 Å and 1 Te at 2.47 to 2.48 Å"}, "lowest_mixture_of_other_formulas": [{"formula": "Ag2Te", "space_group": "P2_1/c", "share_of_atoms": 0.5, "formation_energy_eV_per_atom": -0.081, "structure_is_from": "the Materials Project"}, {"formula": "Ag2TeS3", "space_group": "Cc", "share_of_atoms": 0.5, "formation_energy_eV_per_atom": -0.085, "structure_is_from": "the Materials Project"}], "energy_above_that_mixture_meV_per_atom": 68}, "notes_on_the_results": {"notes": ["DFT reaches this structure both by itself and after a learned potential has taken the relaxation's first steps. No distortion of lower symmetry was looked for, except any that an order of spins or orbitals brings, so the crystal may be unstable against one.", "With a gap as narrow as this crystal's, r²SCAN+rVV10 can put the wrong valley lowest, as it does in Ge.", "The crystal's relaxation moved far from the starting structure.", "Another structure of this formula, one from Alexandria in space group Cmc2_1, lies 3 meV per atom above the crystal, which counts as a tie, and its volume is about 3% larger.", "No moments survive from a start with parallel spins.", "The band gap is indirect, from a point near k = (0.58, 0.2, 0.32) to a point near k = (0.39, 0.13, 0.24). At their nearest, the two edges' k-points lie 0.19 Å⁻¹ apart. The least direct gap lies at a point near k = (0.45, 0.17, 0.24). Here k is in the reciprocal axes of the conventional cell."], "on_the_method": {"known_error": "On compounds with a large volume per atom in our tests, it missed measured formation enthalpies by 0.06 eV per atom and volumes by 1.7% on average. Its competing phases and elements may have used any of our builds. Put on one zero, their energies agreed within 0.13 meV per atom in nine of ten, but about one magnetic run in fifty ended in another state."}}, "run_times": {"relaxation_and_ground_state": ["The learned potential PET-MAD, first guess at the structure, which DFT may not use (8 atoms): 12 s on 4 vCPUs (Intel Xeon).", "r²SCAN+rVV10 single point, 3 runs (8 atoms): from 23 s (64 k-points) to 45 s (48 k-points, spin-polarised) on 4 vCPUs (Intel Xeon), summing to 1.8 min.", "r²SCAN+rVV10 single point, 3 runs (8 atoms): from 7 s (216 k-points) to 29 s (288 k-points) on 16 vCPUs, summing to 45 s.", "r²SCAN+rVV10 relaxation, 3 runs (8 atoms): from 8 s (4×4×4 k-mesh, 2 steps) to 49 s (112 k-points, 9 steps) on 16 vCPUs (Intel Xeon), summing to 82 s.", "r²SCAN+rVV10 single point with band energies, 3 runs (8 atoms, 150 k-points): from 12 s (bands at 30 k-points) to 46 s (bands at 326 k-points) on 16 vCPUs (Intel Xeon), summing to 74 s.", "r²SCAN+rVV10+SOC single point with band energies (8 atoms, 64 k-points, bands at 16 k-points): 28 s on 16 vCPUs (Intel Xeon).", "Together these used 69 vCPU-minutes."]}}